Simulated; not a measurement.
{"formula": "W2Fe3Co", "space_group": "P6_3/mmc", "property": "optical response and colour of a metal", "method": {"name": "r²SCAN", "program": "dft", "known_error": "In our tests on 21 metals, its reflectance near 633 nm missed the measured one by 4 percentage points in the median, but by 19 to 28 in copper, TiN and AuAl₂, and in an earlier test by 38 in VN."}, "notes": ["The spectrum is that of independent particles, without local fields or spin–orbit coupling. The free electrons' damping isn't calculated, but taken as 0.1 eV. The transitions between bands are smeared by 0.1 eV, and their lifetimes, which would smooth peaks and dips, are left out.", "A reflectance is a flat surface's at normal incidence, and the colour is that of its mirror reflection in daylight. They and ε are means over polarisations. The film is free-standing and has that mean ε, and the sunlight is AM1.5G. The sphere is far smaller than the wavelength, and a value for a range is a mean over photon energy.", "These are the figures of the magnetic order that is given, and can change much with that order. The plasma energy and colour can be far off if the moments are false.", "The lowest plasmon is taken as the first energy at which ε₁ rises through zero with an ε₂ under 2, or under 5 if that zero is sharp. The strongest peak of energy loss can lie far higher. Over 8 eV ε₁ often grazes zero, so the plasmon can be many eV wide, and another zero could have counted. Its energy hasn't been tested against measurement.", "The remaining notes are on the crystal's structure and ground state.", "r²SCAN puts the magnetic metals Cr, Fe and Co too low in energy beside many of their compounds, so one that has been made can seem unstable, most of all where that element is among its competing phases.", "r²SCAN can give a metal moments that are too large, or that the real one lacks, and can choose the wrong order."], "structure": {"cell": {"a": 4.768, "c": 7.741}, "sites": [["W", "4f", "1/3", "2/3", 0.0585], ["Fe", "6h", 0.8305, 0.661, 0.25], ["Co", "2a", 0, 0, 0]], "relaxed_in": "r²SCAN", "starting_structure": "a calculated one from the Alexandria database"}, "values": {"unscreened_plasma_energy_of_free_electrons_eV": 2.59, "least_unscreened_plasma_energy_over_polarisations_eV": 2.44, "polarisation_of_plasmon_and_onset": "along c", "lowest_plasmon_eV": 9.47, "interband_onset_eV": null, "reflectance_percent": {"450 nm": 57, "550 nm": 59, "633 nm": 60, "650 nm": 59}, "permittivity_at_633_nm": {"ε1": 4.4, "ε2": 33}, "interband_ε2": {"0.5 eV": 98, "0.75 eV": 68, "1 eV": 45, "1.25 eV": 39, "1.5 eV": 36, "2 eV": 33, "3 eV": 21, "5 eV": 13}, "colour_CIELAB": {"L*": 81, "a*": 0, "b*": 2, "C*": 2}, "sunlight_absorbed_by_an_opaque_piece_percent": 39, "daylight_through_a_10_nm_film_percent": 14, "width_of_hyperbolic_range_eV": 0.0, "absorption_of_a_small_sphere_in_water_um2_per_um3": {"400 to 700 nm": 10, "700 to 1350 nm": 3.7}, "mean_interband_ε2_from_800_to_2500_nm": 53}, "ground_state": {"method": "r²SCAN", "program": "dft", "energy_above_hull_meV_per_atom": 197, "magnetic_order": "ferromagnetic"}, "notes_on_the_results": {"notes": ["The free electrons' plasma energy is 2.59 eV (2.4 across c and 2.9 along c). The plasmon is given for light polarised along c, where the crystal conducts best. That polarisation's ε₁ first rises through zero at 0.87 eV, but with an ε₂ of 49 that is too damped to count as a plasmon. The lowest zero that is sharp, or has little loss, is the plasmon at 9.47 eV.", "For light polarised along c, the ε₂ of the transitions between bands is already over 1 at 0.3 eV, the lowest energy that is looked at, so no onset is given. A clear window, in which it stays under 1 just above the plasmon, is looked for only where the plasmon lies under 5 eV.", "At 633 nm, depending on the polarisation, it reflects 61% across c and 58% along c, a contrast of 3 points.", "The absorption of a small sphere of it in water has no strong, clear peak between 0.5 and 5 eV, but rises to 40 μm² per μm³ by 5 eV. The sphere's plasmon needs ε₁ near −3.5 and a small ε₂.", "From 2.01 eV to 2.36 eV, ε₁ is negative for one polarisation and positive for another, and that is the widest of several such stretches. But to count as hyperbolic it has to be larger in size than ε₂ in both, and no such range is 0.05 eV wide. Within that stretch it comes nearest at 2.24 eV, where ε is −1.7 + 27i across c and 2.0 + 32i along c."]}, "run_times": {"this_property": ["r²SCAN single point with independent-particle optics (12 atoms, 847 k-points, 215 bands, k·p interpolation between the k-points, spin-polarised): 2.3 min on 16 vCPUs (Intel Xeon)."]}}